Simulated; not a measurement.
{"formula": "Mn2TeSe3", "space_group": "P-3m1", "property": "magnetic ground state among collinear orders", "method": {"name": "r²SCAN+rVV10", "program": "dft", "known_error": "On metals of V to Ni other than oxides and halides in our tests, it told rightly whether a magnet has a net moment or is an antiferromagnet in 82 of 96, made strong magnets' net moments 14% too large on average, and gave moments to 13 of 22 that have no magnetic order. Its competing phases and elements may have used any of our builds. Put on one zero, their energies agreed within 0.13 meV per atom in nine of ten, but about one magnetic run in fifty ended in another state."}, "notes": ["The moments are spins alone, and a site's is that within a sphere whose radius is about 0.4 of its atom's shortest bond.", "A label such as Mn1 counts that element's sites, in the structure's order.", "The values with spin–orbit coupling rest on a further run, with no atom moved and the spins started along c. All the others leave it out.", "The polarisation is averaged over about 0.1 eV.", "Moments that are too large can reverse the polarisation's sign, as they do in iron.", "In our tests, without rVV10, r²SCAN made most magnetic metals' net moments too large, a few by over half. A weak moment can be several times too large, and even a large one may not be real.", "Without a U, r²SCAN+rVV10 can turn an insulating sulfide or selenide with moments into a metal, as r²SCAN did GaV₄S₈ in our tests, though most such metals had no gap in HSE06 either.", "r²SCAN's large moments on Mn made several metals' volumes over 5% too large in our tests."], "caution": "Some of these results are doubtful; see the notes after them.", "values": {"magnetic_order": "ferromagnetic", "kind_of_order_is_decided_in_this_method": true, "net_moment_μB_per_formula_unit": 6.14, "magnetisation_T": 0.54, "site_moments_μB": {"Mn1": 3.55, "Mn2": 3.39, "Te": -0.22, "Se": -0.18}, "spin_polarisation_at_fermi_level_percent": 75, "with_spin_orbit": {"sizes_of_spin_moments_μB": {"Mn": {"from": 3.41, "to": 3.56}, "Te": 0.21, "Se": 0.18}, "net_spin_moment_μB_per_formula_unit": 6.19}, "without_it_on_the_same_k_points": {"sizes_of_spin_moments_μB": {"Mn": {"from": 3.4, "to": 3.55}, "Te": 0.22, "Se": 0.18}, "net_spin_moment_μB_per_formula_unit": 6.15}, "list_of_orders": [{"order": "parallel spins", "energy_meV_per_magnetic_atom": 0}, {"order": "spins opposed in none of the Mn1–Mn2 pairs at 3.65 Å, none of the Mn2–Mn2 pairs at 3.65 Å and half of the Mn1–Mn1 pairs at 5.77 Å", "energy_meV_per_magnetic_atom": 28}, {"order": "spins opposed in none of the Mn1–Mn2 pairs at 3.65 Å, none of the Mn2–Mn2 pairs at 3.65 Å and all of the Mn1–Mn1 pairs at 5.77 Å", "energy_meV_per_magnetic_atom": 49}, {"order": "spins opposed in all of the Mn1–Mn2 pairs at 3.65 Å, none of the Mn2–Mn2 pairs at 3.65 Å and none of the Mn1–Mn1 pairs at 5.77 Å", "energy_meV_per_magnetic_atom": 81}]}, "structure": {"cell": {"a": 7.3, "c": 5.769}, "sites": [["Mn", "1a", 0, 0, 0], ["Mn", "3e", 0.5, 0, 0], ["Te", "2d", "1/3", "2/3", 0.2927], ["Se", "6i", 0.1688, 0.8312, 0.7673]], "relaxed_in": "r²SCAN+rVV10", "starting_structure": "a calculated one from the Alexandria database"}, "ground_state": {"method": "r²SCAN+rVV10", "program": "dft", "energy_above_hull_meV_per_atom": 44}, "notes_on_the_results": {"notes": ["By their coarse meshes of k-points, the list's energies can be several meV off.", "The crystal's relaxation moved far from the starting structure.", "This is the lowest state found from 16 collinear starts. The list's distances and energies, per Mn, are from rougher runs with fewer k-points, on the structure relaxed from parallel spins. With the two compared states relaxed and with the full k-points, the best other state of short period (spins opposed in none of the Mn1–Mn2 pairs at 3.65 Å, none of Mn2–Mn2 at 3.65 Å and all of Mn1–Mn1 at 5.77 Å) lies 39 meV per Mn higher. An order that turns over less often, as with two layers up and two down, or unevenly, as with one spin in four, lies closer to parallel spins, at +23 meV per Mn with the full k-points, but isn't counted as the best other state. The list leaves out further states, from +55 up."]}}